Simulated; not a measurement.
{"formula": "Na2Sr2US6", "space_group": "C2/m", "property": "refractive index and optical absorption", "method": {"name": "r²SCAN+rVV10 by independent particles, moved to HSE06's gap, without excitons, local fields, phonons or spin–orbit coupling", "program": "dft", "known_error": "In our tests on 54 crystals with direct gaps over 1.2 eV, it missed the refractive index measured below the gap by 3% on average, while Abbe numbers were about a quarter too high, and absorption near the edge was often only half the measured."}, "notes": ["The onsets share the error of HSE06's gap. In our three tests on gaps that end in an empty f level, HSE06 without spin–orbit coupling lay 0 to 1.1 eV above the measured optical gap.", "Coordinates of k are in the reciprocal axes of the conventional cell.", "The remaining notes are on the crystal's structure and ground state.", "The gap in r²SCAN+rVV10 is typically 20 to 30% too narrow, by our tests.", "With spin–orbit coupling a gap in r²SCAN+rVV10 is usually too narrow, so it needn't be nearer the real one than the gap without."], "caution": "Some of these results are doubtful; see the notes after them.", "values": {"refractive_index_at_long_wavelengths": 2.22, "electronic_permittivity": 4.94, "refractive_index_at_589_nm": 2.41, "refractive_index_at_589_nm_by_polarisation": {"at 6° from c": 2.34, "nearly perpendicular to the bc plane": 2.42, "along b": 2.48}, "birefringence_at_long_wavelengths": 0.096, "birefringence_at_589_nm": 0.137, "abbe_number": null, "onset_of_direct_absorption_at_1_per_μm_eV": 2.74, "onset_above_band_gap_eV": 0.41, "onset_of_direct_absorption_at_10_per_μm_eV": 2.84, "direct_absorption_at_589_nm_per_μm": 0, "efficiency_of_an_ideal_solar_cell_0.5_μm_thick_by_direct_absorption_percent": 8.8}, "structure": {"cell": {"a": 7.324, "b": 12.217, "c": 6.839, "beta": 110.63}, "sites": [["Na", "4g", 0, 0.1727, 0], ["Sr", "4h", 0, 0.337, 0.5], ["U", "2c", 0, 0, 0.5], ["S", "4i", 0.2088, 0, 0.2707], ["S", "8j", 0.2224, 0.1496, 0.7317]], "relaxed_in": "r²SCAN+rVV10", "starting_structure": "a calculated one from the Alexandria database"}, "ground_state": {"method": "r²SCAN+rVV10", "program": "dft", "energy_above_hull_meV_per_atom": 73, "magnetic_order": "none"}, "notes_on_the_results": {"notes": ["Every transition is moved up by 1.17 eV, which makes the least direct gap 2.34 eV, as in HSE06. That is also its band gap.", "The transition across r²SCAN+rVV10's least direct gap, at the zone-boundary point k = (0.5, 0.5, −0.5), is forbidden or nearly so: its Kane energy 2|p|²/m is under 0.01 eV. The first transition at that point whose mean Kane energy is 1 eV or more lies 2.95 eV higher.", "Direct absorption that is under 1 per μm, but can still matter in a thick piece, begins at the least direct gap of 2.34 eV.", "The polarisations' onsets lie close together: their spread, from where one reaches 1 per μm to where all do, is 0.04 eV.", "Up to 9 eV, the mean ε₂, smoothed by 0.1 eV, has peaks of 4.3 at 3.3 eV, 3.6 at 3.8 eV, 5.9 at 5.6 eV and 3.8 at 6.8 eV.", "The mean index rises by 0.2443 from 656 to 486 nm, for an Abbe number of 5.8, which doesn't count, since the crystal absorbs at or near those wavelengths.", "Sunlight (AM1.5G) offers 8.4 mA/cm² above the band gap of 2.34 eV, of which a film 500 nm thick on a mirror, with no reflection at its front, absorbs 4.7. With only the radiative loss of a perfect absorber with that gap, a film's efficiency would be 8.8%. That is as uncertain as the absorption near the edge.", "The shift exceeds the gap that it corrects, so the strength of the absorption near the edge is uncertain. With an empty 5f shell, the real absorption can begin far under HSE06's gap. UO₃'s begins about 1 eV under it (Wei et al., Chem. Sci. 16, 6744, 2025), and uranyl salts absorb from 2.5 eV (Skrodzki et al., Sci. Rep. 8, 11629, 2018), though our HSE06 gives UO₂F₂ a gap of 5.0 eV. If p, d or f levels of uranium form a band edge, spin–orbit coupling mixes them, which can brighten a weak or forbidden transition, though not one that parity forbids. r²SCAN+rVV10 misplaces the f levels of uranium, so the transitions from or to them are unreliable.", "Spin–orbit coupling, which is left out, narrows the least direct gap by 0.18 eV, and may move the onsets by as much."]}, "run_times": {"this_property": ["HSE06 single point with band energies (11 atoms, 4×4×4 k-mesh, bands at 2 k-points): 3.4 min on 16 vCPUs (Intel Xeon).", "r²SCAN+rVV10 single point with independent-particle optics (11 atoms, 4×4×4 k-mesh, 118 bands, k·p interpolation between the k-points): 2.0 min on 4 vCPUs (Intel Xeon).", "r²SCAN+rVV10 single point with independent-particle optics (11 atoms, 4×4×4 k-mesh, 1 k-point for the optics, 40 empty bands): 61 s on 4 vCPUs (Intel Xeon).", "Together these used 66 vCPU-minutes."]}}